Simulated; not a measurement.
{"step": "Si–Si + H₂ → Si–H + H–Si", "site": "a vacancy of O", "place": "2.3 Å into the amorphous SiO₂ from interface 2, the first interface of SiO₂ with HfO₂", "stack": "Al-doped HfO₂/SiO₂ on Si(001)", "series": ["the step Si–Si + H₂ → Si–H + H–Si, at the O vacancy of amorphous SiO₂ in a stack of Al-doped HfO₂/SiO₂ on Si(001), by its depth at interface 2, the first interface of SiO₂ with HfO₂"], "model": "The clean cell has 290 atoms and is 10.9 × 10.9 Å in the plane. It repeats 16 Å of Si, 6 Å of amorphous SiO₂, 11 Å of amorphous HfO₂ and 5 Å of amorphous SiO₂, with no vacuum. The cell is a periodic stack of 16 Å of Si(001), at its own r²SCAN lattice in the plane, and 11 Å of amorphous HfO₂, of about 9.2 g/cm³, with 6 Å of amorphous SiO₂ between them on each side. Two Al atoms (1.7×10¹⁴ cm⁻²) lie at each interface of the SiO₂ with the HfO₂, as a dipole layer. The channel's two faces have 24 Si–O and 4 Si–H bonds, and 2 Si–Si between their own atoms. The film has just enough oxygen to close every shell. The learned potentials NEP89 and PET-MAD melted the film and cooled it over about 160 ps, with restraints that kept the faces' chosen bonds, the layers and a small dipole, and kept it from crystallising. It was chosen from several such quenches for a clean gap and a weak field in the channel, in r²SCAN. r²SCAN made and undid 24 defects in it, to let it settle, and relaxed its atoms and its period. A real interface has many local structures, and this is only one model.", "method": "Plane-wave PAW DFT in our DFT code, with waves that fade out about a cutoff of 510 eV and end at 561, the one k-point (¼, ¼, ¼) and 0.01 eV of Gaussian smearing. A model of springs sketched routes for this step, with its possible partners and the sides from which they meet. A learned potential followed those, and proposed 4 routes. The meta-GGA r²SCAN took a single point at each one's top, and relaxed the ends of the lowest 1, with all atoms free in a fixed lattice. It ran a climbing-image nudged elastic band of five inner images on 1 of them. The screened hybrid HSE06 then relaxed that route's ends and band again. The values in the double range-separated hybrid HISS are single points on HSE06's structures. The values in r²SCAN+rVV10 and the GGA RPBE are single points on r²SCAN's structures. The periodic images of each stage's fitted dipole are removed by this study's own model of layered dielectrics. Every functional's start, top and end were solved with a search for lower electronic states. This is one step at one site of one model, and another mechanism can be lower. The energies have no vibrations, tunnelling or temperature.", "known_errors": "Against 10 measured activation energies of H₂'s reaction with dangling bonds and of the H's loss, with zero-point terms, HSE06 was 0.35 eV off on average (16% of their size). That missed our marks, but beat predicting no change between like cases. The others' mean misses were: HISS 0.36 eV (17%), r²SCAN 0.39 eV (18%). At the Si and Ge of a channel, its barriers counted from H₂ in the gas were on average 0.33 eV too low (21%), and its energies to free an H atom 0.48 eV too high (18%). Some of the measured barriers count from H₂ dissolved in the oxide, which could move that first error by 0.1 eV (6%) either way. Those are all in Si, SiGe, SiC or SiO₂, and no other material's, passivant's or step's energy was checked. In 162 cases drawn at random, a wider search from another seed found a top over 0.1 eV lower in r²SCAN for 11, by up to 1.05 eV (65% of its barrier). In 124 cases, VASP's r²SCAN barrier on the same structures differed by 0.01 eV on average (0.9%). A site alone was relaxed once from the clean stack's structure, with no search for lower forms. ", "notes": ["In HSE06 the program warned that an end may lie above its minimum, which would make the barrier from it too low.", "In HSE06 the path dips at least 0.06 eV under its start on that side of the top, so the barrier from that dip is higher.", "The two paths differ in whether O124–Hf218 changes, so some of the functionals' spread may come from that."], "conventions": "The reaction energy is the end's less the start's. Each is this route's own local minimum, with the reactants or the products side by side, and their lowest form can lie well under it. Atoms keep their numbers in the clean stack, but for added ones and the site's own H, which follow those, and z runs across the layers. Each near atom is given in one periodic image, so a bond may cross the cell's edge. An IAO charge is an atom's charge in our DFT code's intrinsic atomic orbitals.", "bonds_in_HSE06": {"broken": ["Si211–Si236", "H291–H292"], "formed": ["Si211–H292", "Si236–H291"]}, "barrier_eV": {"HSE06": 1.86, "HISS": 1.97, "r²SCAN": 1.82, "r²SCAN+rVV10": 1.82, "RPBE": 1.84}, "reverse_barrier_eV": {"HSE06": 2.78, "HISS": 3.06, "r²SCAN": 2.74, "r²SCAN+rVV10": 2.74, "RPBE": 2.43}, "reaction_energy_eV": {"HSE06": -0.91, "HISS": -1.1, "r²SCAN": -0.91, "r²SCAN+rVV10": -0.92, "RPBE": -0.59}, "eV over the neutral site alone and H₂ in the gas": {"start": {"HSE06": 0.09, "HISS": 0.06, "r²SCAN": 0.09, "r²SCAN+rVV10": -0.01, "RPBE": 0.41}, "top": {"HSE06": 1.95, "HISS": 2.03, "r²SCAN": 1.91, "r²SCAN+rVV10": 1.8, "RPBE": 2.25}, "end": {"HSE06": -0.82, "HISS": -1.04, "r²SCAN": -0.82, "r²SCAN+rVV10": -0.93, "RPBE": -0.18}}, "agreement_of_the_functionals": {"spread_of_the_barrier": "0.15 eV, or 8% of HSE06's barrier", "all_give_the_reaction_energy_one_sign": true}, "paths": {"HSE06": {"distance_along_it_angstrom": [0.0, 1.59, 3.76, 4.6, 6.77, 8.91, 10.61], "uncorrected_energy_eV": [0.0, 0.05, -0.03, -0.06, 0.06, 1.87, -0.91], "lengths_angstrom": {"Si211–Si236": [2.37, 2.37, 2.37, 2.37, 2.38, 2.65, 3.5], "Si211–H292": [3.32, 3.52, 3.53, 3.61, 3.32, 2.08, 1.45], "Si236–H291": [3.35, 2.82, 3.07, 3.4, 2.79, 1.73, 1.46], "H291–H292": [0.74, 0.75, 0.74, 0.74, 0.74, 0.96, 1.92]}}, "r²SCAN": {"distance_along_it_angstrom": [0.0, 1.02, 2.4, 3.67, 4.78, 5.94, 6.88], "uncorrected_energy_eV": [0.0, 0.05, 0.01, 0.49, 1.82, -0.76, -0.91], "lengths_angstrom": {"O124–Hf218": [2.94, 2.93, 2.89, 2.88, 2.88, 2.88, 2.54], "Si211–Si236": [2.37, 2.37, 2.37, 2.41, 2.64, 3.23, 3.48], "Si211–H292": [3.29, 3.35, 3.38, 2.64, 2.09, 1.45, 1.45], "Si236–H291": [3.32, 2.94, 2.89, 2.49, 1.73, 1.46, 1.46], "H291–H292": [0.74, 0.74, 0.74, 0.75, 0.97, 1.8, 1.94]}}}, "hydrogen's_vibrations_in_r²SCAN": {"moving_atoms_with_all_others_held": ["H291", "H292"], "harmonic_modes_per_cm": {"start": [185, 250, 303, 379, 426, 4390], "top": ["1113i", 257, 1019, 1113, 1813, 1997], "end": [794, 819, 879, 970, 2290, 2373], "H₂ in the gas": [4437]}, "zero_point_energy_to_add_eV": {"barrier": {"H": 0.016, "D": 0.012}, "top_over_H₂_in_the_gas": {"H": 0.11, "D": 0.08}, "reverse_barrier": {"H": -0.119, "D": -0.084}, "reaction_energy": {"H": 0.136, "D": 0.096}}}, "rates": {"about": "Estimates as (kT/h) exp(−barrier/kT), with any zero-point term above, and with no entropy or tunnelling. They are for atoms that already lie as at that end, so the supply of a reactant isn't in them. A barrier under 0.15 eV has none, nor has a path with no top between its ends, or an end that is held or that lies over a dip. The isotope ratio is from the harmonic partition functions of the modes above. An error of 0.1 eV is a factor of 18 at 125 °C, and of 6 at 400 °C.", "forward at 125 °C": {"log10_per_second": {"HSE06": -10.8, "HISS": -12.2, "r²SCAN": -10.3, "r²SCAN+rVV10": -10.3, "RPBE": -10.6}, "spread_in_decades": 1.9, "rate_over_that_with_D_for_every_moving_H": 1.8}, "forward at 400 °C": {"log10_per_second": {"HSE06": -0.9, "HISS": -1.7, "r²SCAN": -0.6, "r²SCAN+rVV10": -0.6, "RPBE": -0.7}, "spread_in_decades": 1.1, "rate_over_that_with_D_for_every_moving_H": 1.9}, "reverse at 125 °C": {"log10_per_second": {"HSE06": -20.8, "HISS": -24.3, "r²SCAN": -20.3, "r²SCAN+rVV10": -20.3, "RPBE": -16.3}, "spread_in_decades": 8.0, "rate_over_that_with_D_for_every_moving_H": 2.7}, "reverse at 400 °C": {"log10_per_second": {"HSE06": -6.8, "HISS": -8.9, "r²SCAN": -6.5, "r²SCAN+rVV10": -6.5, "RPBE": -4.2}, "spread_in_decades": 4.7, "rate_over_that_with_D_for_every_moving_H": 1.9}}, "electrons_in_HSE06": {"gap of Si, eV": 1.13, "start": {"iao_charges": {"H291": 0.02, "H292": -0.02, "Si211": 1.37, "Si236": 1.39}}, "top": {"iao_charges": {"H291": -0.06, "H292": 0.06, "Si211": 1.23, "Si236": 1.55}, "localised orbitals over the valence edge of Si": [{"eV": -1.3, "spin": "both", "filling": 1.0, "largest_shares": {"Si211": 0.18, "H291": 0.13, "H292": 0.12, "O267": 0.04}}]}, "end": {"iao_charges": {"H291": -0.17, "H292": -0.18, "Si211": 1.56, "Si236": 1.53}}}, "ends_in_HSE06": {"start": [{"atom": "H291", "bonds_angstrom": {"H292": 0.745}}, {"atom": "H292", "bonds_angstrom": {"H291": 0.745}}, {"atom": "Si211", "bonds_angstrom": {"O267": 1.623, "O152": 1.636, "O284": 1.662, "Si236": 2.373}, "bond_angles_degrees": [92.6, 104.8, 105.6, 110.4, 115.1, 124.1]}, {"atom": "Si236", "bonds_angstrom": {"O215": 1.613, "O253": 1.623, "O100": 1.626, "Si211": 2.373}, "bond_angles_degrees": [94.3, 101.1, 103.7, 105.3, 111.6, 139.7]}], "end": [{"atom": "H291", "bonds_angstrom": {"Si236": 1.462}}, {"atom": "H292", "bonds_angstrom": {"Si211": 1.45}}, {"atom": "Si211", "bonds_angstrom": {"H292": 1.45, "O152": 1.626, "O267": 1.637, "O284": 1.637}, "bond_angles_degrees": [104.7, 107.9, 108.0, 109.0, 112.2, 115.2]}, {"atom": "Si236", "bonds_angstrom": {"H291": 1.462, "O253": 1.617, "O215": 1.617, "O100": 1.622}, "bond_angles_degrees": [106.1, 107.0, 109.0, 110.0, 112.3, 112.5]}]}, "near_atoms_in_HSE06_angstrom": {"start": {"H292": [1.11, 1.19, -0.72], "H291": [1.64, 0.75, -0.45], "Si236": [-1.56, -0.24, -0.62], "Si211": [-1.07, 0.34, 1.63], "O215": [-2.42, 1.04, -1.09], "O253": [-2.52, -1.49, -0.22], "O100": [-0.8, -0.71, -1.98], "O152": [-0.66, -0.91, 2.6], "O267": [-0.28, 1.69, 2.07], "O97": [0.46, 1.1, -3.2], "O284": [-2.67, 0.66, 1.97], "Si120": [1.01, 2.69, 2.07], "O134": [1.08, 3.49, 0.67], "O286": [3.57, 0.01, 0.47], "Si89": [-0.59, -0.11, -3.49], "Si145": [-2.33, -3.08, -0.02], "O281": [2.32, 1.85, 2.41], "O210": [-1.65, -3.35, 1.42], "O264": [-1.38, -3.63, -1.21], "Si278": [-3.83, 1.78, -0.84], "H101": [2.2, 2.85, -2.58], "O103": [1.09, -3.48, -2.28], "Hf173": [-1.23, -2.68, 3.18], "Si90": [1.57, 2.18, -3.75], "O181": [-4.94, 0.82, -0.23], "Si147": [-3.84, 0.09, 2.88], "Si125": [4.8, -0.27, -0.53], "O104": [4.5, -0.09, -2.11], "O195": [-3.28, -1.4, 3.52], "O156": [-1.81, 0.19, 5.69]}, "top, those over 0.1 Å from the start": {"H292": [0.0, 0.0, 0.0], "H291": [0.33, -0.28, -0.86], "Si236": [-1.4, -0.26, -0.79], "Si211": [-1.04, 0.42, 1.75], "O215": [-2.15, 1.15, -0.97], "O253": [-2.2, -1.44, -0.05], "O100": [-1.27, -0.83, -2.32], "O152": [-0.66, -0.86, 2.73], "O267": [-0.31, 1.79, 2.33], "O97": [0.39, 0.95, -3.19], "Si120": [1.01, 2.73, 2.17], "O286": [3.68, 0.21, 0.45], "Si89": [-0.71, -0.16, -3.7], "Si145": [-2.22, -3.07, 0.07], "O210": [-1.59, -3.41, 1.5], "Si278": [-3.65, 1.73, -0.81], "H101": [2.06, 2.72, -2.51], "Si90": [1.48, 2.07, -3.71], "O181": [-4.69, 0.65, -0.28]}, "end, those over 0.1 Å from the start": {"H292": [-0.34, 0.37, 0.84], "H291": [0.0, -0.42, -0.87], "Si236": [-1.43, -0.42, -1.16], "Si211": [-0.91, 0.52, 2.17], "O215": [-2.09, 1.04, -0.99], "O253": [-2.25, -1.41, -0.18], "O100": [-1.6, -0.93, -2.69], "O152": [-0.55, -0.8, 3.05], "O267": [-0.29, 1.93, 2.73], "O97": [0.26, 0.85, -3.3], "O284": [-2.54, 0.67, 2.13], "Si120": [1.06, 2.78, 2.3], "O134": [1.03, 3.49, 0.85], "O286": [3.73, 0.22, 0.46], "Si89": [-0.82, -0.21, -3.94], "Si145": [-2.22, -3.0, 0.06], "O210": [-1.55, -3.22, 1.51], "Si278": [-3.58, 1.65, -0.83], "H101": [1.91, 2.59, -2.48], "Hf173": [-1.2, -2.64, 3.33], "Si90": [1.38, 1.99, -3.73], "O181": [-4.65, 0.58, -0.31]}}, "run_times": ["r²SCAN relaxation in our DFT code (290 atoms): 184 s on 16 vCPUs (AMD EPYC).", "r²SCAN single point with a search for lower states in our DFT code, 5 runs (289 to 291 atoms): 177 to 341 s each on 32 vCPUs (AMD EPYC, Intel Xeon).", "sketches of the reaction's routes from a model of springs: 3 s on 2 vCPUs (Intel Xeon).", "searches for saddles and their ends with a learned potential, and not DFT (291 atoms): 58 s on one shared H100.", "r²SCAN single point in our DFT code, 4 runs (291 atoms): 81 to 225 s each on 16 vCPUs (AMD EPYC, Intel Xeon).", "r²SCAN relaxation of a reaction's end in our DFT code, 3 runs (289 to 291 atoms): 203 to 336 s each on 16 vCPUs (AMD EPYC, Intel Xeon 6975P-C).", "r²SCAN elastic band in our DFT code (291 atoms): 4,033 s on 32 vCPUs (Intel Xeon).", "HSE06 relaxation in our DFT code (290 atoms): 755 s on 32 vCPUs (AMD EPYC).", "HSE06 single point with a search for lower states in our DFT code (290 atoms): 77 s on one H200.", "HSE06 relaxation of a reaction's end in our DFT code, 2 runs (291 atoms): 495 to 537 s each on 32 vCPUs (AMD EPYC).", "HSE06 elastic band in our DFT code (291 atoms): 261 s on one H100.", "HSE06 single point with a search for lower states in our DFT code, 4 runs (289 to 291 atoms): 73 to 75 s each on one H100.", "HSE06 relaxation of a reaction's end in our DFT code (289 atoms): 24 s on one H100.", "HISS single point with a search for lower states in our DFT code, 4 runs (289 to 291 atoms): 93 to 95 s each on one H100.", "HISS single point with a search for lower states in our DFT code (290 atoms): 97 s on one H200.", "RPBE single point with a search for lower states in our DFT code, 5 runs (289 to 291 atoms): 86 to 245 s each on 32 vCPUs (AMD EPYC, Intel Xeon).", "r²SCAN+rVV10 single point with a search for lower states in our DFT code, 5 runs (289 to 291 atoms): 138 to 221 s each on 32 vCPUs (AMD EPYC, Intel Xeon).", "r²SCAN displacements of hydrogen in our DFT code, 3 runs (291 atoms): 577 to 1,195 s each on 16 vCPUs (AMD EPYC, Intel Xeon)."]}